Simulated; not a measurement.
{"formula": "BaTeS3", "space_group": "Pna2_1", "property": "electric field gradients and quadrupole couplings", "method": {"name": "r²SCAN+rVV10", "program": "dft", "known_error": "In our tests on 74 crystals, 83 quadrupole couplings of various elements lay typically 10% from the measured ones, and within 25% four times in five, though small ones can be far off."}, "notes": ["The gradients are for atoms at rest. Vzz is the tensor's principal value of largest size. A coupling is the size of eQVzz/h, for the isotope's tabulated quadrupole moment Q (Stone, IAEA, INDC(NDS)-0833, 2021). A site's number counts its element's sites in the structure's order.", "Spin–orbit coupling is left out, which can move the gradients at and beside Te. In our tests it moved some heavy elements' by next to nothing, and Bi's in Bi₂Se₃ by over half.", "The remaining notes are on the crystal's structure and ground state.", "The gap in r²SCAN+rVV10 is typically 20 to 30% too narrow, by our tests.", "With spin–orbit coupling a gap in r²SCAN+rVV10 is usually too narrow, so it needn't be nearer the real one than the gap without."], "caution": "The crystal's structure or ground state is in some doubt; see the notes after the results.", "values": {"sites": {"Ba": {"Vzz_1e21_V_per_m2": -1.95, "asymmetry": 0.7, "isotope": "137Ba", "quadrupole_coupling_size_MHz": 11.1, "highest_NQR_line_MHz": 6.0}, "Te": {"Vzz_1e21_V_per_m2": -30.5, "asymmetry": 0.06}, "S1": {"Vzz_1e21_V_per_m2": 19.5, "asymmetry": 0.16, "Vzz_axis": "towards a neighbouring Te", "isotope": "33S", "quadrupole_coupling_size_MHz": 32.7, "highest_NQR_line_MHz": 16.4}, "S2": {"Vzz_1e21_V_per_m2": 19.5, "asymmetry": 0.02, "Vzz_axis": "towards a neighbouring Te", "isotope": "33S", "quadrupole_coupling_size_MHz": 32.8, "highest_NQR_line_MHz": 16.4}, "S3": {"Vzz_1e21_V_per_m2": 19.1, "asymmetry": 0.15, "Vzz_axis": "towards a neighbouring Te", "isotope": "33S", "quadrupole_coupling_size_MHz": 32.0, "highest_NQR_line_MHz": 16.1}}}, "structure": {"cell": {"a": 7.886, "b": 6.919, "c": 10.451}, "sites": [["Ba", "4a", 0.1011, 0.041, 0], ["Te", "4a", 0.0539, 0.5334, 0.2191], ["S", "4a", 0.0012, 0.4054, 0.5002], ["S", "4a", 0.181, 0.8244, 0.2909], ["S", "4a", 0.2003, 0.8348, 0.7032]], "relaxed_in": "r²SCAN+rVV10", "starting_structure": "a calculated one from the Alexandria database"}, "ground_state": {"method": "r²SCAN+rVV10", "program": "dft", "energy_above_hull_meV_per_atom": 12, "magnetic_order": "none"}, "notes_on_the_results": {"notes": ["By Löwdin's projections, S1's p orbital along the axis of Vzz holds 1.21 electrons, and the two across it 1.74 each on average; S2's p orbital along the axis of Vzz holds 1.19 electrons, and the two across it 1.73 each on average; S3's p orbital along the axis of Vzz holds 1.22 electrons, and the two across it 1.74 each on average. These counts move charge from anions to cations, so they compare only between sites with like neighbours, and to about 0.03 electron. In our tests such counts followed large changes of a gradient, but not always those of about 10%.", "The remaining notes are on the crystal's structure and ground state.", "The crystal lies 12 meV per atom above another structure of this formula, one from the Materials Project in space group Pnma."]}, "run_times": {"this_property": ["r²SCAN+rVV10 single point with electric field gradients (20 atoms, 72 k-points): 19 s on 16 vCPUs (AMD EPYC).", "r²SCAN+rVV10 single point (20 atoms, 72 k-points): 24 s on 16 vCPUs (AMD EPYC).", "Together these used 11 vCPU-minutes."]}}